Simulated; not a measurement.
{"formula": "Ba2ScMg3Sn4", "space_group": "P-4m2", "property": "Mössbauer parameters", "of": {"nucleus": "119Sn"}, "method": {"name": "r²SCAN", "program": "dft", "known_error": "In our tests its isomer shifts missed 27 measured ones by 0.12 mm/s on average, and its splittings were typically a quarter off, and too large for tin(II)."}, "notes": ["The parameters are for atoms at rest. Velocities are for the γ ray of 23.87 keV. The splitting has the sign of eQVzz, for the excited level's tabulated quadrupole moment Q of −132 mb (Stone, IAEA, INDC(NDS)-0833, 2021). A site's number counts its element's sites in the structure's order.", "The isomer shift is against CaSnO₃ or SnO₂, from the density at the nucleus by a straight line that is fitted to the measured shifts of 27 sites. How well it ranks similar crystals hasn't been tested.", "Spin–orbit coupling is left out, which can move the gradients at and beside Sn. In our tests it moved some heavy elements' by next to nothing, and Bi's in Bi₂Se₃ by over half."], "structure": {"cell": {"a": 5.002, "c": 11.906}, "sites": [["Ba", "2g", 0, 0.5, 0.2657], ["Sc", "1a", 0, 0, 0], ["Mg", "1b", 0.5, 0.5, 0], ["Mg", "2g", 0, 0.5, 0.6264], ["Sn", "1c", 0.5, 0.5, 0.5], ["Sn", "1d", 0, 0, 0.5], ["Sn", "2g", 0, 0.5, 0.8675]], "relaxed_in": "r²SCAN", "starting_structure": "a calculated one from the Alexandria database"}, "values": {"sites": {"Sn1": {"isomer_shift_mm_per_s": 2.21, "quadrupole_splitting_mm_per_s": 1.7, "Vzz_1e21_V_per_m2": -20.5, "asymmetry": 0, "Vzz_axis": "along c"}, "Sn2": {"isomer_shift_mm_per_s": 2.23, "quadrupole_splitting_mm_per_s": 1.76, "Vzz_1e21_V_per_m2": -21.2, "asymmetry": 0, "Vzz_axis": "along c"}, "Sn3": {"isomer_shift_mm_per_s": 1.79, "quadrupole_splitting_mm_per_s": 0.95, "Vzz_1e21_V_per_m2": -11.0, "asymmetry": 0.53, "Vzz_axis": "at right angles to c"}}, "mean_isomer_shift_mm_per_s": 2.0}, "ground_state": {"method": "r²SCAN", "program": "dft", "energy_above_hull_meV_per_atom": 35, "magnetic_order": "none"}, "notes_on_the_results": {"notes": ["By Löwdin's projections, Sn1's valence shell holds 1.62 s and 3.33 p electrons, of which the p orbital along the axis of Vzz holds 1.33 electrons, and the two across it 1.00 each on average; Sn2's valence shell holds 1.62 s and 3.32 p electrons, of which the p orbital along the axis of Vzz holds 1.33 electrons, and the two across it 1.00 each on average; Sn3's valence shell holds 1.52 s and 3.85 p electrons, of which the p orbital along the axis of Vzz holds 1.30 electrons, and the two across it 1.28 each on average. These counts move charge from anions to cations, so they compare only between sites with like neighbours, and to about 0.03 electron. In our tests such counts followed large changes of a gradient, but not always those of about 10%. In a few test crystals an s electron was worth about +3.6 mm/s of shift, and a p electron −0.4."]}, "run_times": {"this_property": ["r²SCAN single point with electric field gradients, 2 runs (10 atoms): 14 s (648 k-points) and 23 s (1,280 k-points) on 16 vCPUs (AMD EPYC).", "r²SCAN single point (10 atoms, 294 k-points): 37 s on 4 vCPUs (AMD EPYC).", "Together these used 12 vCPU-minutes."]}}